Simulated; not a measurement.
{"formula": "ZnBeTe2", "space_group": "Cm", "property": "Bader charges", "method": {"name": "r²SCAN+rVV10, with Bader's analysis of the density", "program": "our DFT code", "known_error": "In our tests on over 100 crystals, our DFT code's and VASP's mean charges of an element differed by 0.01 e in the median, and by about 0.3 e at most, in perchlorates, where our DFT code's match a calculation with all the electrons."}, "notes": ["Sites are numbered by element in the order of the structure's list, and are given only where an element's atoms differ by 0.05 e or more.", "A Bader charge is not an oxidation state: in a salt it's usually smaller, and in an alloy it also counts how the atoms share the space.", "Our own script averages the atoms' charges, and gives any maximum of the density on a bond between two like atoms of a non-metal or metalloid to those atoms.", "The values leave out spin–orbit coupling.", "The remaining notes are on the crystal's structure and ground state.", "The gap in r²SCAN+rVV10 is typically 20 to 30% too narrow, by our tests.", "With spin–orbit coupling a gap in r²SCAN+rVV10 is usually too narrow, so it needn't be nearer the real one than the gap without."], "values": {"mean_charges_e": {"Zn": 0.58, "Be": 1.55, "Te": -1.07}, "charges_of_unlike_sites_e": {"Te1": -1.06, "Te2": -0.83, "Te3": -1.07, "Te4": -1.3}, "mean_basin_volumes_Å3": {"Zn": 16.4, "Be": 3.1, "Te": 40.5}}, "structure": {"cell": {"a": 13.708, "b": 4.135, "c": 7.194, "beta": 99.76}, "sites": [["Zn", "2a", 0, 0, 0], ["Zn", "2a", 0.2452, 0, 0.7389], ["Be", "2a", 0.4945, 0, 0.4875], ["Be", "2a", 0.7491, 0, 0.249], ["Te", "2a", 0.1941, 0, 0.074], ["Te", "2a", 0.439, 0, 0.7916], ["Te", "2a", 0.6757, 0, 0.5368], ["Te", "2a", 0.9306, 0, 0.3193]], "relaxed_in": "r²SCAN+rVV10", "starting_structure": "a calculated one from the Alexandria database"}, "ground_state": {"method": "r²SCAN+rVV10", "program": "our DFT code", "energy_above_hull_meV_per_atom": 12, "magnetic_order": "none"}, "run_times": {"this_property": ["Our DFT code, r²SCAN+rVV10 single point with Bader charges (8 atoms, 192 k-points): 38 s on 4 vCPUs (AMD EPYC)."]}}